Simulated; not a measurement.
{"material": "monolayer Bi₂Te₃ on HfTe₂", "family": "contacts to monolayer semiconductors", "design": {"channel": "Bi2Te3", "contact": "HfTe2", "face": null}, "system": "monolayer Bi₂Te₃ on HfTe₂", "channel": "Bi₂Te₃", "contact": "HfTe₂", "contact_structure": "1T", "contact_face": "(0001)", "method": "One unstrained sheet on a slab of the contact, relaxed in r²SCAN+rVV10 by our DFT code, with 0.1 eV of Gaussian smearing, from a structure that the learned potential PET-MAD had chosen and relaxed. The Fermi level and the electrostatic potential are from r²SCAN+rVV10 single points in our DFT code. The work of separation is from r²SCAN+rVV10 single points on the whole and its two parts, in our DFT code. The free sheet's HSE06 band edges, from our DFT code, with spin–orbit shifts from HSE06 runs with and without the coupling in our DFT code, are placed by the electrostatic potential at the sheet's innermost atoms. The values are the cells' weighted mean. The check against measurements used spin–orbit shifts from r²SCAN+rVV10 in VASP, and wasn't repeated with the shifts that are used here.", "check_against_measurements": {"summary": "Against published spectra of 18 monolayers on clean conductors (such as those of Bruix et al.), hole barriers were 0.20 eV off (root mean square, and 0.64 at worst), and the change from one channel to another 0.13 eV off, while three monolayer transistors' electron barriers (Xing et al. and Liu et al.) were 0.16 to 0.63 eV under the calculated ones. The change from one contact to another is much less sure: in those spectra it was 0.23 eV off, no better than predicting no change (0.20), and in devices, mostly of thicker flakes that were calculated as one sheet, it was 0.34 eV off against 0.42, a gain that rests on one laboratory's series, with only 5 of 14 large calculated changes measured at half their size or more. One more measured contact gave no result, as its relaxation didn't settle. A later comparison, with one spectrum each of MoSSe, WSSe, PtTe₂, phosphorene, arsenene and PbI₂ (such as that of Sakano et al.), was worse: their hole barriers were 0.38 eV off (0.73 for phosphorene), and a change of channel 0.41 eV, against 0.73 for predicting none. Beyond those, only the dichalcogenides of Mo and W, PtSe₂, InSe and GaSe were compared. The other properties, the metallic compounds and most of the other contacts weren't.", "properties": {"electron barrier": {"bar": "missed, with an error of 0.23 eV in a change of contact in spectra, against 0.20 for predicting no change, though it met the bar in devices and, over all the spectra, for a change of channel", "least_change_taken_as_resolved": "0.45 eV"}, "hole barrier": {"bar": "missed, with an error of 0.23 eV in a change of contact in spectra, against 0.20 for predicting no change, though it met the bar in devices and, over all the spectra, for a change of channel", "least_change_taken_as_resolved": "0.45 eV"}}, "failed": {"a barrier's change between two contacts, against spectra": "an error in a change of 0.23 eV, against a bar of 0.40 and 0.20 for predicting no change, though it beat that against devices"}}, "limits": "This is an ideal, clean and static contact to an undoped sheet, unlike a metal that is evaporated straight onto one. The free sheet's edges are moved rigidly, which leaves out the contact's screening of the gap and the mixing of their states. Barriers read from transistors can be far lower. Only pure Fe, Co and Ni have spin, and no charge density wave is looked for, though a contact's free top layer can relax into one. The sheet can shift one thin slab's work function by up to about 0.3 eV.", "caution": "Some of these results are doubtful; see the notes after them.", "definitions": "The electron barrier is the sheet's conduction edge less the Fermi level, and the hole barrier the Fermi level less its valence edge. The spacing is between the two facing planes of atoms. The work of separation parts the two without letting either relax.", "free_sheet": {"structure": "quintuple layer", "lattice_A": [4.372, 4.372], "ionisation_energy_eV": 5.577, "electron_affinity_eV": 5.139}, "values": {"electron_barrier_eV": -0.382, "hole_barrier_eV": 0.82, "work_function_of_slab_underside_eV": 4.793, "vacuum_level_change_on_adding_sheet_eV": -0.031, "rigid_work_of_separation_J_per_m2": 0.246, "spacing_between_outer_planes_A": 3.6}, "cells": [{"contact_thickness": "2 layers", "contact_strains": [-0.0301, -0.0301], "area_A2": 115.88, "weight": 1, "values": {"electron_barrier_eV": -0.382, "hole_barrier_eV": 0.82, "work_function_of_slab_underside_eV": 4.793, "vacuum_level_change_on_adding_sheet_eV": -0.031, "rigid_work_of_separation_J_per_m2": 0.246, "spacing_between_outer_planes_A": 3.6}, "largest_force_eV_per_A": 0.004, "structure_from_learned_potential": {"cell_A": [[-2.186, 11.359, 0.0], [-8.744, -7.573, 0.0], [0.0, 0.0, 35.905]], "symbols": ["Bi", "Bi", "Te", "Te", "Te", "Bi", "Bi", "Te", "Te", "Te", "Bi", "Bi", "Te", "Te", "Te", "Bi", "Bi", "Te", "Te", "Te", "Bi", "Bi", "Te", "Te", "Te", "Bi", "Bi", "Te", "Te", "Te", "Bi", "Bi", "Te", "Te", "Te", "Te", "Te", "Te", "Te", "Te", "Te", "Te", "Te", "Te", "Hf", "Hf", "Hf", "Hf", "Hf", "Hf", "Hf", "Hf", "Hf", "Te", "Te", "Te", "Te", "Te", "Te", "Te", "Te", "Te", "Te", "Te", "Te", "Te", "Te", "Te", "Te", "Te", "Te", "Hf", "Hf", "Hf", "Hf", "Hf", "Hf", "Hf", "Hf", "Hf", "Te", "Te", "Te", "Te", "Te", "Te", "Te", "Te", "Te"], "positions_A": [[-17.325, 0.101, 27.178], [-17.321, 2.626, 23.047], [-15.13, 1.359, 25.108], [-17.346, 0.132, 21.298], [-17.32, 2.628, 28.906], [-19.504, 3.891, 27.183], [-19.49, 6.416, 23.043], [-17.32, 5.156, 25.116], [-19.482, 3.901, 21.302], [-19.512, 6.433, 28.892], [-15.134, 3.88, 27.177], [-15.144, 6.408, 23.006], [-12.962, 5.15, 25.089], [-15.143, 3.854, 21.307], [-15.145, 6.413, 28.897], [-17.317, 7.678, 27.169], [-17.318, 10.209, 22.995], [-15.14, 8.937, 25.078], [-17.33, 7.691, 21.281], [-17.317, 10.206, 28.899], [-10.762, 3.889, 27.154], [-10.769, 6.428, 23.045], [-8.57, 5.169, 25.09], [-10.754, 3.9, 21.35], [-10.777, 6.409, 28.888], [-12.96, 7.675, 27.167], [-12.94, 10.195, 23.009], [-10.768, 8.941, 25.118], [-12.97, 7.664, 21.291], [-12.952, 10.192, 28.898], [-15.134, 11.451, 27.166], [-15.132, 13.973, 23.041], [-12.939, 12.713, 25.096], [-15.109, 11.456, 21.282], [-15.121, 13.981, 28.887], [-1.464, 7.581, 17.666], [-4.362, 5.056, 17.685], [-0.706, 3.784, 17.653], [-7.291, 2.525, 17.663], [-3.623, 1.283, 17.655], [0.002, 0.005, 17.62], [-6.549, -1.256, 17.676], [-5.098, 8.856, 17.661], [-8.007, 6.3, 17.663], [-2.177, 5.464, 15.872], [-5.097, 2.948, 15.871], [-1.448, 1.689, 15.836], [-8.013, 0.41, 15.869], [-4.37, -0.831, 15.863], [-2.915, 9.248, 15.845], [-7.265, -3.367, 15.863], [-5.819, 6.73, 15.875], [-8.732, 4.199, 15.844], [-8.738, -1.683, 14.064], [-2.917, 3.379, 14.054], [-7.999, -5.46, 14.045], [-5.828, 0.85, 14.064], [-2.188, -0.418, 14.046], [-9.464, 2.096, 14.05], [-5.087, -2.942, 14.062], [-3.642, 7.144, 14.057], [-6.542, 4.634, 14.057], [-1.457, 7.573, 10.603], [-4.372, 5.048, 10.603], [-0.729, 3.786, 10.603], [-7.287, 2.524, 10.603], [-3.643, 1.262, 10.603], [0.0, 0.0, 10.603], [-6.558, -1.262, 10.603], [-5.101, 8.835, 10.603], [-8.015, 6.31, 10.603], [-2.186, 5.469, 8.802], [-5.101, 2.945, 8.802], [-1.457, 1.683, 8.802], [-8.015, 0.421, 8.802], [-4.372, -0.841, 8.802], [-2.915, 9.256, 8.802], [-7.287, -3.366, 8.802], [-5.829, 6.731, 8.802], [-8.744, 4.207, 8.802], [-8.744, -1.683, 7.0], [-2.915, 3.366, 7.0], [-8.015, -5.469, 7.0], [-5.829, 0.841, 7.0], [-2.186, -0.421, 7.0], [-9.473, 2.104, 7.0], [-5.101, -2.945, 7.0], [-3.643, 7.152, 7.0], [-6.558, 4.628, 7.0]]}, "structure_after_dft": {"cell_A": [[-2.186, 11.359, 0.0], [-8.744, -7.573, 0.0], [0.0, 0.0, 35.905]], "symbols": ["Bi", "Bi", "Te", "Te", "Te", "Bi", "Bi", "Te", "Te", "Te", "Bi", "Bi", "Te", "Te", "Te", "Bi", "Bi", "Te", "Te", "Te", "Bi", "Bi", "Te", "Te", "Te", "Bi", "Bi", "Te", "Te", "Te", "Bi", "Bi", "Te", "Te", "Te", "Te", "Te", "Te", "Te", "Te", "Te", "Te", "Te", "Te", "Hf", "Hf", "Hf", "Hf", "Hf", "Hf", "Hf", "Hf", "Hf", "Te", "Te", "Te", "Te", "Te", "Te", "Te", "Te", "Te", "Te", "Te", "Te", "Te", "Te", "Te", "Te", "Te", "Te", "Hf", "Hf", "Hf", "Hf", "Hf", "Hf", "Hf", "Hf", "Hf", "Te", "Te", "Te", "Te", "Te", "Te", "Te", "Te", "Te"], "positions_A": [[-17.324, 0.104, 27.056], [-17.325, 2.626, 22.958], [-15.133, 1.359, 25.006], [-17.336, 0.128, 21.222], [-17.321, 2.626, 28.775], [-19.506, 3.889, 27.058], [-19.493, 6.411, 22.954], [-17.322, 5.153, 25.016], [-19.486, 3.89, 21.22], [-19.512, 6.421, 28.766], [-15.138, 3.885, 27.055], [-15.144, 6.411, 22.934], [-12.959, 5.148, 24.986], [-15.15, 3.861, 21.23], [-15.141, 6.412, 28.768], [-17.319, 7.675, 27.053], [-17.321, 10.202, 22.923], [-15.139, 8.936, 24.982], [-17.326, 7.689, 21.206], [-17.319, 10.202, 28.769], [-10.763, 3.888, 27.045], [-10.768, 6.426, 22.96], [-8.573, 5.161, 24.987], [-10.757, 3.895, 21.268], [-10.769, 6.408, 28.763], [-12.954, 7.678, 27.052], [-12.947, 10.198, 22.933], [-10.769, 8.939, 25.017], [-12.972, 7.665, 21.221], [-12.951, 10.193, 28.77], [-15.137, 11.458, 27.052], [-15.141, 13.973, 22.957], [-12.943, 12.717, 24.992], [-15.113, 11.451, 21.21], [-15.128, 13.984, 28.763], [-1.471, 7.576, 17.632], [-4.368, 5.049, 17.654], [-0.71, 3.778, 17.618], [-7.297, 2.517, 17.631], [-3.628, 1.276, 17.619], [-0.004, -0.001, 17.578], [-6.554, -1.262, 17.644], [-5.105, 8.851, 17.626], [-8.013, 6.293, 17.628], [-2.185, 5.466, 15.842], [-5.103, 2.95, 15.842], [-1.454, 1.69, 15.802], [-8.019, 0.414, 15.835], [-4.374, -0.831, 15.829], [-2.921, 9.251, 15.812], [-7.273, -3.366, 15.829], [-5.825, 6.732, 15.846], [-8.739, 4.201, 15.812], [-8.743, -1.686, 14.042], [-2.922, 3.376, 14.033], [-8.004, -5.463, 14.021], [-5.834, 0.848, 14.042], [-2.193, -0.42, 14.021], [-9.47, 2.093, 14.026], [-5.091, -2.944, 14.04], [-3.646, 7.14, 14.036], [-6.548, 4.632, 14.037], [-1.457, 7.573, 10.755], [-4.372, 5.048, 10.755], [-0.729, 3.786, 10.755], [-7.287, 2.524, 10.755], [-3.643, 1.262, 10.755], [0.0, 0.0, 10.755], [-6.558, -1.262, 10.755], [-5.101, 8.835, 10.755], [-8.015, 6.31, 10.755], [-2.186, 5.469, 8.962], [-5.101, 2.945, 8.962], [-1.457, 1.683, 8.962], [-8.015, 0.421, 8.962], [-4.372, -0.841, 8.962], [-2.915, 9.256, 8.962], [-7.287, -3.366, 8.962], [-5.829, 6.731, 8.962], [-8.744, 4.207, 8.962], [-8.744, -1.683, 7.162], [-2.915, 3.366, 7.162], [-8.015, -5.469, 7.162], [-5.829, 0.841, 7.162], [-2.186, -0.421, 7.162], [-9.473, 2.104, 7.162], [-5.101, -2.945, 7.162], [-3.643, 7.152, 7.162], [-6.558, 4.628, 7.162]]}}], "notes_on_the_results": {"notes": ["a negative electron barrier means that there is none, and its size is overstated, by up to 0.79 eV, since in the slab's own method, which has no spin–orbit coupling, that band begins to fill so much later"]}, "run_times": ["starting structure from the learned potential PET-MAD (89 atoms): 32 s on 16 vCPUs (AMD EPYC).", "r²SCAN+rVV10 relaxation in our DFT code (89 atoms): 4,254 s on 16 vCPUs (Intel Xeon).", "r²SCAN+rVV10 single point in our DFT code (89 atoms): 243 s on 60 vCPUs (AMD EPYC).", "r²SCAN+rVV10 single points on the whole and its two parts in our DFT code (89 atoms): 336 s on 16 vCPUs (AMD EPYC).", "HSE06 run on the free sheet of Bi₂Te₃ for its spin–orbit shifts, without the coupling, started from r²SCAN, in our DFT code (5 atoms): 61 s on 16 vCPUs (Intel Xeon).", "HSE06 run on the free sheet of Bi₂Te₃ for its spin–orbit shifts, with the coupling, started from r²SCAN, in our DFT code (5 atoms): 1,877 s on 16 vCPUs (Intel Xeon)."]}